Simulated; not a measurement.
{"material": "Pmc2₁ ScAlN₂(100) on P-6m2 WN(0001)", "what": "A dielectric film's permittivity, and the inverse capacitance of its ideal interface, calculated in r²SCAN+rVV10", "check_against_measurements": "The interface capacitance from this method failed its check against measurements, so it is only an ideal, abrupt interface's and shouldn't be taken for a real device's. On six measured capacitors it did worse than guessing, being about 60 m²/F too low for two of amorphous Al₂O₃, for which sapphire stood in, and from 7 too low to 9 too high for the others. The permittivities were far better than guessing, but also missed the bars that were set beforehand: the static one through a few crystals with soft modes, and the electronic one narrowly.", "cell": {"method": "Both lattices are from r²SCAN+rVV10 in VASP, and the electrode is strained to fit the film. This is the pair's smallest fit, whose faces needn't be those that would grow. The learned potential PET-MAD, with D3's dispersion, relaxed 64 placings and chose the endings and how the two lie. r²SCAN+rVV10 in our DFT code then relaxed the stack to 0.01 eV/Å, within any symmetry that it nearly had, and with the electrode's last 3 Å held where that potential left it. The DFT runs have no spin. It wasn't searched for unstable modes, and nothing tests whether the two would react.", "film": {"bulk_lattice_lengths_A": [3.322, 5.916, 4.934], "atoms": 56, "thickness_between_outer_atoms_A": 21.5, "plane_at_the_interface_before_relaxing": "2 Al and 2 N"}, "electrode": {"bulk_lattice_lengths_A": [2.845, 2.845, 2.888], "atoms": 32, "thickness_between_outer_atoms_A": 9.8, "plane_at_the_interface_before_relaxing": "4 W", "strain_in_the_plane": "+4.0% and +0.1%"}, "shortest_distance_across": "1.97 Å, from the electrode's W to the film's N"}, "warnings": ["The film is one ordered cell that stands in for an alloy, and its face is named on that cell's axes."], "with_frozen_ions": {"method": "r²SCAN+rVV10, with electrons and then holes drawn in by a charged sheet over the film. The ions are frozen.", "program": "our DFT code", "no_value": "The gate changed the filling of the film's own levels by more than our limit, which is 2% of the added carriers, with both electrons and holes. That says nothing of a real stack's leakage, since this functional's gaps are too narrow and the levels may belong to the film's cut faces."}, "bulk_crystal": {"method": "The dielectric response of the film's bulk crystal in r²SCAN+rVV10, along the film's normal, at 0 K and in a fixed cell", "program": "our DFT code", "known_error": "Against measurements, the electronic value was 5% too high on average (41 crystals). The static one was a median of 5% off (43), but up to 60% too high where a mode is soft, and over three times too high in rutile.", "pressure_at_this_lattice_GPa": -0.7, "static_permittivity": 10.5, "electronic_permittivity": 5.41}, "structure": {"about": "As relaxed above. The first 56 atoms are the film's.", "cell_in_the_plane_A": [[4.934, 0.0], [0.0, 5.916]], "symbols": "Sc Sc N N Al Al N N Sc Sc N N Al Al N N Sc Sc N N Al Al N N Sc Sc N N Al Al N N Sc Sc N N Al Al N N Sc Sc N N Al Al N N Sc Sc N N Al Al N N N W N W N W N W N W N W N W N W N W N W N W N W N W N W N W N W", "positions_A": "5.30 4.90 39.29; 2.83 1.01 39.29; 2.45 4.95 39.15; 4.92 0.97 39.15; 2.91 3.93 37.62; 0.45 1.99 37.62; 4.81 3.79 37.66; 2.34 2.13 37.66; 5.30 4.89 35.98; 2.84 1.03 35.98; 2.53 4.83 35.94; 5.00 1.09 35.94; 2.94 3.90 34.30; 0.48 2.02 34.30; 4.83 3.80 34.31; 2.36 2.12 34.31; 5.32 4.88 32.65; 2.85 1.04 32.65; 2.54 4.83 32.64; 5.01 1.09 32.64; 2.95 3.90 30.99; 0.48 2.02 30.99; 4.83 3.79 30.99; 2.36 2.13 30.99; 5.32 4.88 29.33; 2.86 1.04 29.33; 2.55 4.83 29.33; 5.01 1.08 29.33; 2.95 3.90 27.67; 0.48 2.01 27.67; 4.83 3.79 27.67; 2.37 2.13 27.67; 5.32 4.88 26.01; 2.86 1.04 26.01; 2.55 4.83 26.01; 5.01 1.08 26.01; 2.95 3.90 24.36; 0.48 2.02 24.36; 4.83 3.79 24.35; 2.37 2.12 24.35; 5.32 4.89 22.68; 2.85 1.03 22.68; 2.54 4.83 22.71; 5.01 1.09 22.71; 2.94 3.89 21.06; 0.47 2.02 21.06; 4.83 3.80 21.01; 2.36 2.12 21.01; 5.29 4.88 19.32; 2.82 1.04 19.32; 2.50 4.86 19.46; 4.97 1.06 19.46; 2.85 4.01 17.82; 5.32 1.90 17.82; 4.71 3.67 17.76; 2.25 2.24 17.76; 0.52 5.18 6.00; 2.20 5.18 7.10; 0.59 5.18 8.65; 2.24 5.18 9.99; 0.58 5.19 11.38; 2.23 5.14 12.85; 0.51 5.11 14.13; 2.24 5.17 15.49; 0.52 2.22 6.00; 2.20 2.22 7.10; 0.59 2.22 8.65; 2.24 2.22 10.00; 0.56 2.21 11.41; 2.22 2.26 12.83; 0.63 2.31 14.26; 2.29 2.14 15.79; 2.99 0.74 6.00; 4.67 0.74 7.10; 3.06 0.74 8.65; 4.70 0.74 9.99; 3.05 0.73 11.38; 4.70 0.77 12.85; 2.98 0.81 14.13; 4.70 0.74 15.49; 2.99 3.70 6.00; 4.67 3.70 7.10; 3.06 3.70 8.65; 4.71 3.69 10.00; 3.03 3.71 11.41; 4.68 3.66 12.83; 3.10 3.60 14.26; 4.75 3.77 15.79"}, "run_times": ["structure search with the learned potential PET-MAD and D3 (88 atoms): 311 s on 16 vCPUs (AMD EPYC).", "r²SCAN+rVV10 relaxation of the stack in our DFT code (88 atoms): 312 s on 16 vCPUs (AMD EPYC).", "r²SCAN+rVV10 gating of the stack with frozen ions in our DFT code, 2 runs (88 atoms): 298 to 345 s each on 16 vCPUs (AMD EPYC).", "r²SCAN+rVV10 dielectric response of the bulk crystal in our DFT code (8 atoms): 21 s on 16 vCPUs (AMD EPYC)."]}